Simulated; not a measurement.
{"formula": "Rb3I2Br", "space_group": "Immm", "property": "refractive index and optical absorption", "method": {"name": "r²SCAN+rVV10 by independent particles, moved to HSE06's gap, without excitons, local fields, phonons or spin–orbit coupling", "program": "dft", "known_error": "In our tests on 54 crystals with direct gaps over 1.2 eV, it missed the refractive index measured below the gap by 3% on average, while Abbe numbers were about a quarter too high, and absorption near the edge was often only half the measured."}, "notes": ["If p, d or f levels of I form a band edge, spin–orbit coupling mixes them, which can shrink the spread between polarisations.", "The onsets rest on HSE06's gap, which is too narrow in such halides, and leave out excitons, which lower a real edge and so take back part of that error. In our tests on five, that gap lay from 1.5 eV under the measured edge of absorption to 0.3 above it.", "The remaining notes are on the crystal's structure and ground state.", "The gap of a halide in r²SCAN+rVV10 is typically 25 to 35% too narrow, by our tests.", "With spin–orbit coupling a gap in r²SCAN+rVV10 is usually too narrow, so it needn't be nearer the real one than the gap without."], "caution": "Some of these results are doubtful; see the notes after them.", "structure": {"cell": {"a": 5.043, "b": 7.172, "c": 15.189}, "sites": [["Rb", "2a", 0, 0, 0], ["Rb", "4i", 0, 0, 0.3448], ["I", "4j", 0.5, 0, 0.1703], ["Br", "2d", 0.5, 0, 0.5]], "relaxed_in": "r²SCAN+rVV10", "starting_structure": "a calculated one from the Materials Project"}, "values": {"refractive_index_at_long_wavelengths": 1.67, "electronic_permittivity": 2.79, "refractive_index_at_589_nm": 1.7, "birefringence_at_long_wavelengths": 0.002, "birefringence_at_589_nm": 0.002, "abbe_number": 30, "onset_of_direct_absorption_at_1_per_μm_eV": 4.99, "onset_above_band_gap_eV": 0.07, "onset_of_direct_absorption_at_10_per_μm_eV": 5.94, "direct_absorption_at_589_nm_per_μm": 0, "efficiency_of_an_ideal_solar_cell_0.5_μm_thick_by_direct_absorption_percent": 0.0}, "ground_state": {"method": "r²SCAN+rVV10", "program": "dft", "energy_above_hull_meV_per_atom": 8, "magnetic_order": "none"}, "notes_on_the_results": {"notes": ["Every transition is moved up by 0.53 eV, which makes the least direct gap 4.92 eV, as in HSE06. That is also its band gap.", "The transition across r²SCAN+rVV10's least direct gap, at Γ, is allowed: its Kane energy 2|p|²/m is 1.97 eV, as a mean over polarisations (5.9 along a, 0.00 along b and 0.00 along c). Another strong transition lies only 0.09 eV higher, and isn't counted.", "Some polarisation reaches 1 per μm at 4.94 eV, and at 5.05 eV all of them do, a spread of 0.11 eV. By axis, it is first reached at 4.94 eV along a, 4.99 eV along b and 5.05 eV along c.", "Up to 12 eV, the mean ε₂, smoothed by 0.1 eV, has peaks of 4.7 at 7.2 eV and 4.1 at 9.0 eV.", "Spin–orbit coupling, which is left out, narrows the least direct gap by 0.30 eV, and may move the onsets by as much."]}, "run_times": {"this_property": ["HSE06 single point with band energies (6 atoms, 32 k-points, bands at 3 k-points): 19 s on 16 vCPUs (AMD EPYC).", "r²SCAN+rVV10 single point with independent-particle optics (6 atoms, 64 k-points, 32-point k-mesh for the optics, 80 bands, k·p interpolation between the k-points): 83 s on 4 vCPUs (Intel Xeon).", "r²SCAN+rVV10 single point with independent-particle optics (6 atoms, 64 k-points, 1 k-point for the optics, 21 empty bands): 31 s on 4 vCPUs (Intel Xeon).", "Together these used 13 vCPU-minutes."]}}